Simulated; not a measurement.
{"formula": "Zr4AuGa", "space_group": "P4/mcc", "property": "relaxed structure and formation energy", "method": {"name": "r²SCAN", "program": "our DFT code", "known_error": "On alloys and other crystals with few anions or none in our tests, it missed measured formation enthalpies by 0.05 eV per atom and volumes by 1.5% on average. Its competing phases and elements may have used any of our builds. Put on one zero, their energies agreed within 0.13 meV per atom in nine of ten, but about one magnetic run in fifty ended in another state."}, "notes": ["A learned potential took the relaxation's first steps, and DFT finished it. No distortion of lower symmetry was looked for, except any that an order of spins or orbitals brings, so the crystal may be unstable against one.", "The values with spin–orbit coupling rest on a further run, with no atom moved. All the others leave it out. In our tests on six compounds, our DFT code and VASP differed by 0.01 eV per atom on average in the coupling's effect on the formation energy.", "The hull is built from a list of measured and predicted phases of these elements, in the same method. Most of those were relaxed by a learned potential and then loosely by DFT, which in a few left the potential's cell as it was.", "In our tests the cohesive energies of 22 transition metals missed by 0.4 eV per atom on average, and a compound carries its elements' errors in proportion.", "The states at the Fermi level are averaged over about 0.1 eV.", "The formation energy is relative to ω-Zr (lower in r²SCAN than its usual form), fcc Au and α-Ga.", "Our list of phases has no other structure of this formula, so none was compared."], "values": {"formation_energy_eV_per_atom": -0.455, "energy_above_hull_meV_per_atom": 41, "cohesive_energy_eV_per_atom": 5.29, "band_gap_eV": 0.0, "states_at_fermi_level_per_eV_per_atom": 1.12, "unenhanced_sommerfeld_coefficient_mJ_per_K2_per_mol_of_atoms": 2.63, "density_g_per_cm3": 8.41, "volume_Å3_per_atom": 20.79, "magnetic_order": "none", "formation_energy_with_spin_orbit_eV_per_atom": -0.479, "band_gap_with_spin_orbit_eV": 0.0, "states_at_fermi_level_with_spin_orbit_per_eV_per_atom": 1.08, "dimensions_of_bonding": 3, "is_polar": false, "nearest_neighbours_Å": {"Au–Au": 2.72, "Ga–Ga": 2.72, "Zr–Ga": 2.88}, "neighbours": {"Zr": "2 Ga at 2.88 Å, 2 Au at 2.93 Å and 11 Zr at 2.96 to 3.67 Å", "Au": "2 Au at 2.72 Å and 8 Zr at 2.93 Å", "Ga": "2 Ga at 2.72 Å and 8 Zr at 2.88 Å"}, "lowest_mixture_of_other_formulas": [{"formula": "Zr3Ga2", "space_group": "P4/mbm", "share_of_atoms": 0.417, "formation_energy_eV_per_atom": -0.619, "structure_is_from": "the Materials Project"}, {"formula": "Zr3Au", "space_group": "Pm-3n", "share_of_atoms": 0.333, "formation_energy_eV_per_atom": -0.375, "structure_is_from": "the Materials Project"}, {"formula": "Zr2Au", "space_group": "I4/mmm", "share_of_atoms": 0.25, "formation_energy_eV_per_atom": -0.452, "structure_is_from": "the Materials Project"}], "energy_above_that_mixture_meV_per_atom": 41}, "structure": {"cell": {"a": 6.777, "c": 5.432}, "sites": [["Zr", "8m", 0.1579, 0.3486, 0], ["Au", "2a", 0, 0, 0.25], ["Ga", "2c", 0.5, 0.5, 0.25]], "relaxed_in": "r²SCAN", "before_relaxation": {"source": "a calculated one from the Alexandria database", "space_group": "P4/mcc", "cell": {"a": 6.815, "c": 5.432}, "sites": [["Zr", "8m", 0.1584, 0.3496, 0], ["Au", "2a", 0, 0, 0.25], ["Ga", "2c", 0.5, 0.5, 0.25]]}}, "notes_on_the_results": {"notes": ["No lower state came from starting with parallel or opposed spins. The first, coarse run had moments, which died in the relaxation."]}, "run_times": {"relaxation_and_ground_state": ["The learned potential PET-MAD, first guess at the structure, which DFT may not use (12 atoms): 17 s on 4 vCPUs (AMD EPYC).", "Our DFT code, r²SCAN single point, 14 runs (12 atoms): from 11 s (128 k-points, light settings) to 72 s (128 k-points, spin-polarised, light settings) on 4 vCPUs (Intel Xeon), summing to 8.8 min.", "Our DFT code, r²SCAN single point, 4 runs (24 atoms, 64 k-points, spin-polarised, light settings): 12 to 29 s each on 16 vCPUs, summing to 75 s.", "Our DFT code, r²SCAN relaxation, 2 runs (12 atoms, 144 k-points, spin-polarised, 5 steps): 17 to 32 s each on 16 vCPUs.", "Our DFT code, r²SCAN single point with band energies (12 atoms, 160 k-points, bands at 108 k-points): 15 s on 16 vCPUs (Intel Xeon).", "Our DFT code, r²SCAN single point with density of states (12 atoms, 108 k-points, 864-point k-mesh for the density of states): 13 s on 16 vCPUs (Intel Xeon).", "Our DFT code, r²SCAN+SOC single point with density of states (12 atoms, 108 k-points, 864-point k-mesh for the density of states): 36 s on 16 vCPUs (Intel Xeon).", "Together these used 86 vCPU-minutes."]}}